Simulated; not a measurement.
{"material": "amorphous Y₁O₀.₉₁N₀.₃₉ on InP", "family": "amorphous insulators on silicon, germanium and other cubic channels", "design": {"channel": "InP", "host": "Y", "guest": null, "share": 0.4, "nitrogen": 0.3}, "what": "one periodic stack of partly crystallised Y₁O₀.₉₁N₀.₃₉ and InP(001), with two interfaces", "formula": "In48Y61N27O63P40", "method": "A stack is periodic, with two abrupt interfaces on InP(001), and has no native oxide, interlayer, hydrogen or fixed charge. Both of the channel's faces end in In. The insulator has just enough extra anions to take the electrons of the faces' cut bonds. The insulator was melted and quenched between the faces by the learned potential PET-MAD, with every mass set to 25 u, under restraints that keep the channel whole, its back bonds free of anions, the anions apart and the film unpolarised. Then r²SCAN relaxed it for up to about eight steps at one k-point, with the channel's inner planes held, and lined up the two sides by the potentials at their atoms. The insulator's edges are medians over 6 cells of the glass alone, which PET-MAD quenched and r²SCAN relaxed. They are from PBE0 with 1/ε∞ of exact exchange, in one snapshot of PET-MAD's zero-point and 300 K vibrations. The channel's edges are HSE06's at r²SCAN's lattice, with the valence edge raised as spin–orbit coupling raises r²SCAN's. The code is our DFT code, but for the channel's lattice and spin–orbit shift and the glass's ε∞, which are VASP's.", "check_against_measurements": {"summary": "This method failed its check, against internal photoemission from one group on 12 channels and photoemission from seven groups on silicon. Between channels, a change in the insulator's conduction edge over the channel's valence edge was 0.68 eV off (root mean square), where 0.5 was allowed and predicting no change gives 0.70. A change of insulator was 0.69 eV off for electrons, against 0.64, and 0.87 for holes, against 0.92. Without silica, both were about twice as far off as predicting no change. Against internal photoemission, the conduction edges of insulators other than silica lay 0.5 eV too low on silicon, on average, and 0.5 eV too high on germanium. Barriers for holes were 0.7 eV too high on average, and Al₂O₃'s and HfO₂'s on silicon 0.9 to 2.3 eV too high. Nine of the alloy channels weren't compared, SiGe among them. The channel's gap, which the barrier for electrons subtracts, is unchecked, as are the density, the permittivity and the bonds.", "properties": {}}, "caveats": ["The potential feels no long-range field, and it sets where the ions near the interface end up, and so the interface's dipole. Melting eight pairs again in r²SCAN moved their mean barriers by up to 0.7 eV, and the standard errors leave that out.", "A stack has a gap if r²SCAN gives it over 0.3 eV at its one k-point. The others are averaged in, and the mean is unsound if they are the majority.", "By our own rule, a cell is partly crystallised if its cations' strongest Bragg peak is over half a perfect crystal's. Glassy ones have 0.15 to 0.4 of it, and some lie between.", "The hybrid's gaps of these glasses can miss those of real films by about 2 eV either way. Silica's is 9.9 eV against a measured 8.9 (Afanas'ev and Stesmans, 2000)."], "caution": "Some of these results are doubtful; see the notes after them.", "this_stack": {"electron_barrier_ev": 1.36, "hole_barrier_ev": 0.751, "r2scan_gap_at_one_k_point_ev": 1.503}, "mean_of_all_stacks": {"electron_barrier_ev": 1.646, "hole_barrier_ev": 0.465, "percent_with_a_gap": 80.0}, "partly_crystallised": true, "strongest_bragg_peak_of_the_cations": 0.645, "mean_atom_of_the_channel_faces": {"bonds_to_insulator_anions": 1.938, "bonds_to_insulator_cations": 0.188, "bonds_along_the_face": 0.0, "share_with_under_four_bonds": 0.125}, "largest_force_left_ev_angstrom": 0.344, "quench_ps": 13.8, "structure_from_learned_potential": {"lattice_angstrom": [[11.81, 0.0, 0.0], [0.0, 11.81, 0.0], [0.0, 0.0, 34.291]], "sites_fractional": [["In", 0.0354, 0.0504, 0.4397], ["In", 0.254, 0.2593, 0.438], ["In", 0.9827, 0.4889, 0.4218], ["In", 0.3024, 0.7953, 0.4368], ["In", 0.4894, 0.9568, 0.4369], ["In", 0.7649, 0.2751, 0.4424], ["In", 0.4734, 0.4861, 0.4202], ["In", 0.7377, 0.7086, 0.4203], ["P", 0.1283, 0.3672, 0.3869], ["P", 0.3812, 0.1201, 0.3955], ["P", 0.132, 0.8875, 0.3954], ["P", 0.3565, 0.6347, 0.3854], ["P", 0.6254, 0.3633, 0.3885], ["P", 0.8728, 0.132, 0.3939], ["P", 0.63, 0.8702, 0.3866], ["P", 0.8792, 0.6204, 0.3776], ["In", 0.9958, 0.2467, 0.3457], ["In", 0.2547, 0.0037, 0.3478], ["In", 0.0125, 0.764, 0.3459], ["In", 0.2439, 0.4978, 0.344], ["In", 0.4966, 0.2419, 0.3467], ["In", 0.7551, 0.0042, 0.3469], ["In", 0.4977, 0.7471, 0.3447], ["In", 0.7397, 0.4894, 0.3428], ["P", 0.125, 0.125, 0.3013], ["P", 0.375, 0.375, 0.3013], ["P", 0.125, 0.625, 0.3013], ["P", 0.375, 0.875, 0.3013], ["P", 0.625, 0.125, 0.3013], ["P", 0.875, 0.375, 0.3013], ["P", 0.625, 0.625, 0.3013], ["P", 0.875, 0.875, 0.3013], ["In", 0.0, 0.0, 0.2583], ["In", 0.25, 0.25, 0.2583], ["In", 0.0, 0.5, 0.2583], ["In", 0.25, 0.75, 0.2583], ["In", 0.5, 0.0, 0.2583], ["In", 0.75, 0.25, 0.2583], ["In", 0.5, 0.5, 0.2583], ["In", 0.75, 0.75, 0.2583], ["P", 0.125, 0.375, 0.2152], ["P", 0.375, 0.125, 0.2152], ["P", 0.125, 0.875, 0.2152], ["P", 0.375, 0.625, 0.2152], ["P", 0.625, 0.375, 0.2152], ["P", 0.875, 0.125, 0.2152], ["P", 0.625, 0.875, 0.2152], ["P", 0.875, 0.625, 0.2152], ["In", 0.0, 0.25, 0.1722], ["In", 0.25, 0.0, 0.1722], ["In", 0.0, 0.75, 0.1722], ["In", 0.25, 0.5, 0.1722], ["In", 0.5, 0.25, 0.1722], ["In", 0.75, 0.0, 0.1722], ["In", 0.5, 0.75, 0.1722], ["In", 0.75, 0.5, 0.1722], ["P", 0.125, 0.125, 0.1292], ["P", 0.375, 0.375, 0.1292], ["P", 0.125, 0.625, 0.1292], ["P", 0.375, 0.875, 0.1292], ["P", 0.625, 0.125, 0.1292], ["P", 0.875, 0.375, 0.1292], ["P", 0.625, 0.625, 0.1292], ["P", 0.875, 0.875, 0.1292], ["In", 0.0042, 0.0026, 0.0825], ["In", 0.2503, 0.2466, 0.0855], ["In", 0.9929, 0.5077, 0.0857], ["In", 0.244, 0.7584, 0.0847], ["In", 0.5032, 0.9953, 0.0849], ["In", 0.7584, 0.2437, 0.086], ["In", 0.5005, 0.5006, 0.088], ["In", 0.751, 0.7499, 0.0843], ["P", 0.1165, 0.3768, 0.0445], ["P", 0.369, 0.1134, 0.0405], ["P", 0.1322, 0.8838, 0.0335], ["P", 0.3836, 0.6359, 0.0464], ["P", 0.6349, 0.381, 0.0463], ["P", 0.8829, 0.131, 0.0373], ["P", 0.6302, 0.8737, 0.0402], ["P", 0.8747, 0.6289, 0.0369], ["In", 0.9722, 0.295, 0.9942], ["In", 0.2834, 0.973, 0.9824], ["In", 0.9784, 0.7825, 0.9932], ["In", 0.2588, 0.5015, 0.0117], ["In", 0.5226, 0.2327, 0.0121], ["In", 0.7682, 0.9888, 0.9958], ["In", 0.5079, 0.7399, 0.9958], ["In", 0.7249, 0.5122, 0.9948], ["N", 0.0655, 0.2996, 0.6686], ["Y", 0.5709, 0.7289, 0.4877], ["O", 0.6162, 0.3896, 0.8906], ["O", 0.8817, 0.3848, 0.8458], ["Y", 0.2568, 0.2927, 0.6753], ["Y", 0.1962, 0.5872, 0.9122], ["Y", 0.7446, 0.9008, 0.7328], ["N", 0.3583, 0.9042, 0.8507], ["O", 0.3346, 0.2073, 0.7272], ["Y", 0.4757, 0.5991, 0.5688], ["O", 0.5913, 0.1145, 0.5676], ["O", 0.0595, 0.1333, 0.7648], ["N", 0.39, 0.7093, 0.689], ["Y", 0.6903, 0.2664, 0.9349], ["O", 0.0977, 0.222, 0.8539], ["O", 0.068, 0.6017, 0.457], ["Y", 0.2493, 0.1018, 0.7679], ["N", 0.8417, 0.3908, 0.9609], ["Y", 0.5, 0.2418, 0.8535], ["N", 0.5915, 0.5918, 0.624], ["Y", 0.725, 0.0101, 0.6083], ["N", 0.3756, 0.6262, 0.8853], ["O", 0.5776, 0.2121, 0.7282], ["Y", 0.9832, 0.2851, 0.9001], ["N", 0.6152, 0.6249, 0.9599], ["Y", 0.721, 0.759, 0.9245], ["O", 0.6369, 0.1158, 0.9778], ["Y", 0.4625, 0.0904, 0.6994], ["Y", 0.4814, 0.4873, 0.6675], ["Y", 0.2425, 0.3349, 0.8364], ["Y", 0.9755, 0.7187, 0.7442], ["O", 0.9356, 0.9212, 0.4665], ["Y", 0.7421, 0.4998, 0.4972], ["O", 0.3464, 0.3792, 0.627], ["O", 0.1124, 0.5331, 0.6162], ["Y", 0.4821, 0.9545, 0.8044], ["Y", 0.9924, 0.544, 0.8382], ["O", 0.8986, 0.8281, 0.7008], ["O", 0.091, 0.2512, 0.9504], ["O", 0.5999, 0.0836, 0.6554], ["N", 0.3548, 0.4021, 0.4594], ["O", 0.6199, 0.6115, 0.8247], ["O", 0.5807, 0.335, 0.6497], ["O", 0.5668, 0.5547, 0.516], ["O", 0.3275, 0.9801, 0.5645], ["Y", 0.2665, 0.8087, 0.7278], ["N", 0.596, 0.9358, 0.4875], ["O", 0.3596, 0.4371, 0.7964], ["O", 0.1078, 0.4404, 0.7975], ["Y", 0.9806, 0.3165, 0.5084], ["N", 0.8396, 0.6551, 0.8828], ["Y", 0.4768, 0.2349, 0.6047], ["O", 0.812, 0.386, 0.6713], ["Y", 0.7178, 0.4425, 0.6123], ["N", 0.6486, 0.7835, 0.6916], ["O", 0.7853, 0.2111, 0.607], ["O", 0.8671, 0.8452, 0.7782], ["Y", 0.745, 0.053, 0.8669], ["O", 0.3339, 0.4338, 0.7104], ["Y", 0.9932, 0.9422, 0.6621], ["Y", 0.9809, 0.201, 0.6152], ["O", 0.985, 0.7225, 0.5388], ["Y", 0.4667, 0.4783, 0.924], ["Y", 0.2396, 0.5325, 0.754], ["Y", 0.7997, 0.7164, 0.6577], ["N", 0.3196, 0.0826, 0.933], ["O", 0.5775, 0.3601, 0.5695], ["Y", 0.0481, 0.7723, 0.4817], ["N", 0.0761, 0.0386, 0.6077], ["Y", 0.4668, 0.3726, 0.5137], ["Y", 0.7092, 0.456, 0.8423], ["N", 0.2405, 0.7257, 0.4896], ["O", 0.7563, 0.6961, 0.4817], ["Y", 0.9563, 0.2029, 0.715], ["Y", 0.2413, 0.0542, 0.8707], ["Y", 0.7099, 0.2168, 0.6758], ["N", 0.0539, 0.4698, 0.8969], ["Y", 0.7128, 0.1876, 0.7768], ["O", 0.8688, 0.6087, 0.7894], ["O", 0.8262, 0.178, 0.9055], ["O", 0.7762, 0.0826, 0.7293], ["Y", 0.9827, 0.4787, 0.663], ["Y", 0.7174, 0.2446, 0.5453], ["Y", 0.9764, 0.5589, 0.5664], ["Y", 0.5097, 0.0316, 0.9382], ["N", 0.8521, 0.8652, 0.9576], ["O", 0.8684, 0.5683, 0.6203], ["Y", 0.2674, 0.8024, 0.5487], ["Y", 0.7627, 0.7427, 0.8203], ["N", 0.2937, 0.4768, 0.9551], ["Y", 0.785, 0.9901, 0.4931], ["Y", 0.9727, 0.2758, 0.8043], ["Y", 0.7734, 0.4747, 0.7313], ["Y", 0.2238, 0.5378, 0.4858], ["N", 0.128, 0.1724, 0.475], ["O", 0.6166, 0.834, 0.7796], ["O", 0.3487, 0.132, 0.6489], ["N", 0.359, 0.3429, 0.8858], ["N", 0.3347, 0.1611, 0.8207], ["Y", 0.9768, 0.9755, 0.8062], ["Y", 0.5104, 0.9543, 0.5478], ["Y", 0.9887, 0.8913, 0.5692], ["O", 0.6417, 0.3313, 0.4894], ["Y", 0.9846, 0.816, 0.8907], ["O", 0.1001, 0.4596, 0.528], ["Y", 0.4765, 0.3567, 0.753], ["O", 0.4916, 0.3076, 0.9585], ["Y", 0.5194, 0.7652, 0.6419], ["N", 0.8763, 0.405, 0.4601], ["O", 0.0519, 0.6939, 0.9434], ["Y", 0.4303, 0.8015, 0.8991], ["N", 0.5784, 0.5045, 0.7273], ["O", 0.6032, 0.8873, 0.9015], ["N", 0.0962, 0.9342, 0.8548], ["O", 0.149, 0.8079, 0.6022], ["O", 0.8249, 0.1757, 0.4955], ["N", 0.8392, 0.4179, 0.5486], ["O", 0.8698, 0.8644, 0.6228], ["O", 0.8414, 0.8934, 0.8564], ["O", 0.6029, 0.3345, 0.8066], ["Y", 0.5316, 0.6939, 0.736], ["Y", 0.2121, 0.7982, 0.8254], ["Y", 0.2165, 0.6847, 0.6437], ["O", 0.5871, 0.6182, 0.4359], ["O", 0.6086, 0.0816, 0.8195], ["O", 0.1788, 0.8933, 0.6776], ["O", 0.1007, 0.6868, 0.8588], ["O", 0.3425, 0.251, 0.5516], ["N", 0.4148, 0.8611, 0.9621], ["Y", 0.2232, 0.3891, 0.5752], ["O", 0.8266, 0.9876, 0.5533], ["O", 0.5953, 0.8852, 0.5986], ["Y", 0.2858, 0.279, 0.9419], ["O", 0.8564, 0.1248, 0.8182], ["O", 0.8998, 0.1014, 0.6651], ["Y", 0.4344, 0.5873, 0.8251], ["O", 0.3546, 0.7027, 0.6037], ["O", 0.3384, 0.4969, 0.5413], ["Y", 0.2412, 0.9828, 0.6246], ["O", 0.593, 0.1419, 0.8965], ["O", 0.1382, 0.6485, 0.7136], ["O", 0.3795, 0.9715, 0.747], ["O", 0.1234, 0.9267, 0.5252], ["Y", 0.9253, 0.5518, 0.9315], ["O", 0.4599, 0.7688, 0.5375], ["N", 0.3348, 0.6877, 0.7803], ["O", 0.8888, 0.596, 0.7028], ["N", 0.8501, 0.3128, 0.7544], ["O", 0.0856, 0.2488, 0.5619], ["Y", 0.1888, 0.1053, 0.5366], ["O", 0.1167, 0.8509, 0.7712]]}, "structure_after_r2scan": {"lattice_angstrom": [[11.81, 0.0, 0.0], [0.0, 11.81, 0.0], [0.0, 0.0, 34.291]], "sites_fractional": [["In", 0.0392, 0.057, 0.4416], ["In", 0.2566, 0.2641, 0.4403], ["In", 0.9931, 0.501, 0.4256], ["In", 0.2534, 0.7454, 0.4303], ["In", 0.5293, 0.9966, 0.4362], ["In", 0.7756, 0.2824, 0.4444], ["In", 0.4777, 0.4881, 0.4222], ["In", 0.734, 0.7102, 0.422], ["P", 0.1292, 0.3687, 0.3887], ["P", 0.3855, 0.1236, 0.3972], ["P", 0.1284, 0.8913, 0.3941], ["P", 0.3615, 0.627, 0.382], ["P", 0.6302, 0.3671, 0.3904], ["P", 0.8758, 0.134, 0.3957], ["P", 0.6335, 0.8742, 0.3863], ["P", 0.8793, 0.6224, 0.3801], ["In", 0.9972, 0.2491, 0.3466], ["In", 0.2582, 0.0042, 0.3476], ["In", 0.0097, 0.763, 0.3457], ["In", 0.2409, 0.4933, 0.343], ["In", 0.5014, 0.2468, 0.347], ["In", 0.7591, 0.0078, 0.3464], ["In", 0.5006, 0.7512, 0.3444], ["In", 0.743, 0.4921, 0.3436], ["P", 0.125, 0.125, 0.3013], ["P", 0.375, 0.375, 0.3013], ["P", 0.125, 0.625, 0.3013], ["P", 0.375, 0.875, 0.3013], ["P", 0.625, 0.125, 0.3013], ["P", 0.875, 0.375, 0.3013], ["P", 0.625, 0.625, 0.3013], ["P", 0.875, 0.875, 0.3013], ["In", 0.0, 0.0, 0.2583], ["In", 0.25, 0.25, 0.2583], ["In", 0.0, 0.5, 0.2583], ["In", 0.25, 0.75, 0.2583], ["In", 0.5, 0.0, 0.2583], ["In", 0.75, 0.25, 0.2583], ["In", 0.5, 0.5, 0.2583], ["In", 0.75, 0.75, 0.2583], ["P", 0.125, 0.375, 0.2152], ["P", 0.375, 0.125, 0.2152], ["P", 0.125, 0.875, 0.2152], ["P", 0.375, 0.625, 0.2152], ["P", 0.625, 0.375, 0.2152], ["P", 0.875, 0.125, 0.2152], ["P", 0.625, 0.875, 0.2152], ["P", 0.875, 0.625, 0.2152], ["In", 0.0, 0.25, 0.1722], ["In", 0.25, 0.0, 0.1722], ["In", 0.0, 0.75, 0.1722], ["In", 0.25, 0.5, 0.1722], ["In", 0.5, 0.25, 0.1722], ["In", 0.75, 0.0, 0.1722], ["In", 0.5, 0.75, 0.1722], ["In", 0.75, 0.5, 0.1722], ["P", 0.125, 0.125, 0.1292], ["P", 0.375, 0.375, 0.1292], ["P", 0.125, 0.625, 0.1292], ["P", 0.375, 0.875, 0.1292], ["P", 0.625, 0.125, 0.1292], ["P", 0.875, 0.375, 0.1292], ["P", 0.625, 0.625, 0.1292], ["P", 0.875, 0.875, 0.1292], ["In", 0.0049, 0.0013, 0.0824], ["In", 0.2503, 0.2456, 0.0854], ["In", 0.9934, 0.5067, 0.0859], ["In", 0.2441, 0.757, 0.0849], ["In", 0.5031, 0.9945, 0.0848], ["In", 0.7581, 0.243, 0.086], ["In", 0.5008, 0.4992, 0.0882], ["In", 0.7515, 0.7482, 0.0841], ["P", 0.1141, 0.3739, 0.045], ["P", 0.3654, 0.1083, 0.0407], ["P", 0.13, 0.8789, 0.0338], ["P", 0.3816, 0.632, 0.0469], ["P", 0.6305, 0.3762, 0.0466], ["P", 0.8807, 0.1274, 0.0378], ["P", 0.6276, 0.87, 0.0402], ["P", 0.8709, 0.6225, 0.0372], ["In", 0.9684, 0.2908, 0.9955], ["In", 0.2802, 0.9658, 0.9831], ["In", 0.9753, 0.775, 0.9945], ["In", 0.2569, 0.4976, 0.0118], ["In", 0.5194, 0.2268, 0.012], ["In", 0.7679, 0.9834, 0.9964], ["In", 0.5055, 0.7327, 0.9961], ["In", 0.7202, 0.5041, 0.995], ["N", 0.0831, 0.3128, 0.6688], ["Y", 0.5675, 0.7297, 0.4897], ["O", 0.6093, 0.3773, 0.8905], ["O", 0.8752, 0.3726, 0.8483], ["Y", 0.2708, 0.2932, 0.6763], ["Y", 0.1904, 0.5785, 0.9128], ["Y", 0.7326, 0.8849, 0.7376], ["N", 0.3543, 0.8931, 0.8528], ["O", 0.3426, 0.2076, 0.7291], ["Y", 0.4899, 0.5883, 0.5711], ["O", 0.6038, 0.1164, 0.5674], ["O", 0.0617, 0.1429, 0.7637], ["N", 0.3791, 0.7236, 0.688], ["Y", 0.684, 0.2576, 0.9349], ["O", 0.089, 0.2133, 0.8558], ["O", 0.0955, 0.6225, 0.4541], ["Y", 0.2478, 0.1008, 0.7663], ["N", 0.8358, 0.3822, 0.9616], ["Y", 0.4914, 0.2304, 0.8543], ["N", 0.6053, 0.5934, 0.6264], ["Y", 0.731, 0.015, 0.6103], ["N", 0.3682, 0.6177, 0.8851], ["O", 0.5767, 0.2266, 0.7269], ["Y", 0.9763, 0.2763, 0.9019], ["N", 0.611, 0.6169, 0.9602], ["Y", 0.7187, 0.7515, 0.9268], ["O", 0.6338, 0.109, 0.9784], ["Y", 0.4768, 0.09, 0.7017], ["Y", 0.4958, 0.4831, 0.6686], ["Y", 0.2337, 0.3246, 0.8367], ["Y", 0.9673, 0.7106, 0.7467], ["O", 0.9457, 0.9269, 0.4706], ["Y", 0.7492, 0.5021, 0.5008], ["O", 0.3631, 0.3773, 0.628], ["O", 0.1232, 0.529, 0.6155], ["Y", 0.4739, 0.9461, 0.806], ["Y", 0.9853, 0.5308, 0.8398], ["O", 0.8939, 0.8278, 0.7051], ["O", 0.0857, 0.2442, 0.9522], ["O", 0.5984, 0.1055, 0.6521], ["N", 0.3595, 0.405, 0.4617], ["O", 0.612, 0.6005, 0.8313], ["O", 0.6011, 0.3429, 0.6507], ["O", 0.5693, 0.5536, 0.515], ["O", 0.3346, 0.9782, 0.5695], ["Y", 0.2624, 0.8153, 0.7299], ["N", 0.5976, 0.9422, 0.4884], ["O", 0.3488, 0.4322, 0.7972], ["O", 0.1001, 0.4338, 0.7979], ["Y", 0.9901, 0.3158, 0.511], ["N", 0.838, 0.6492, 0.8854], ["Y", 0.4946, 0.2312, 0.6093], ["O", 0.835, 0.3816, 0.6749], ["Y", 0.7357, 0.4441, 0.6157], ["N", 0.6408, 0.7799, 0.6935], ["O", 0.7969, 0.2099, 0.6082], ["O", 0.8589, 0.8269, 0.7822], ["Y", 0.7357, 0.041, 0.8679], ["O", 0.3392, 0.4371, 0.7108], ["Y", 0.9872, 0.9558, 0.6716], ["Y", 0.9877, 0.2083, 0.6187], ["O", 0.9984, 0.724, 0.5437], ["Y", 0.4592, 0.4681, 0.9227], ["Y", 0.2328, 0.5258, 0.7543], ["Y", 0.7973, 0.7182, 0.66], ["N", 0.3143, 0.0739, 0.9334], ["O", 0.5846, 0.3633, 0.5709], ["Y", 0.0593, 0.7875, 0.4894], ["N", 0.0737, 0.0404, 0.6145], ["Y", 0.4728, 0.3649, 0.5157], ["Y", 0.702, 0.4418, 0.8419], ["N", 0.265, 0.7335, 0.4913], ["O", 0.7533, 0.6933, 0.483], ["Y", 0.9728, 0.2363, 0.7153], ["Y", 0.2357, 0.0434, 0.8714], ["Y", 0.7196, 0.2186, 0.6798], ["N", 0.0467, 0.461, 0.8985], ["Y", 0.7009, 0.1774, 0.777], ["O", 0.852, 0.5892, 0.792], ["O", 0.8186, 0.1675, 0.9054], ["O", 0.7203, 0.0606, 0.7285], ["Y", 0.9993, 0.4957, 0.6675], ["Y", 0.7264, 0.2498, 0.5477], ["Y", 0.9861, 0.558, 0.5696], ["Y", 0.5055, 0.0233, 0.9395], ["N", 0.8511, 0.8583, 0.9586], ["O", 0.8815, 0.5751, 0.6235], ["Y", 0.2821, 0.8014, 0.5536], ["Y", 0.7546, 0.7274, 0.8245], ["N", 0.2893, 0.4681, 0.9555], ["Y", 0.7953, 0.9938, 0.4971], ["Y", 0.9601, 0.2584, 0.8068], ["Y", 0.7709, 0.4739, 0.735], ["Y", 0.2373, 0.5376, 0.4906], ["N", 0.1348, 0.1741, 0.478], ["O", 0.6038, 0.8182, 0.7828], ["O", 0.3575, 0.1314, 0.6516], ["N", 0.3502, 0.333, 0.886], ["N", 0.327, 0.1506, 0.8214], ["Y", 0.9672, 0.958, 0.8097], ["Y", 0.5154, 0.9586, 0.5514], ["Y", 0.9971, 0.8924, 0.5775], ["O", 0.6522, 0.3326, 0.4909], ["Y", 0.9805, 0.8051, 0.8928], ["O", 0.1086, 0.4594, 0.5289], ["Y", 0.4721, 0.3578, 0.7544], ["O", 0.4857, 0.2974, 0.9581], ["Y", 0.5207, 0.7659, 0.6424], ["N", 0.8879, 0.4123, 0.4639], ["O", 0.0494, 0.685, 0.9449], ["Y", 0.43, 0.7905, 0.8998], ["N", 0.5777, 0.5078, 0.7301], ["O", 0.6027, 0.8795, 0.9027], ["N", 0.0921, 0.9233, 0.8562], ["O", 0.1662, 0.8119, 0.6091], ["O", 0.837, 0.1777, 0.4986], ["N", 0.8467, 0.4211, 0.5523], ["O", 0.8706, 0.8747, 0.6287], ["O", 0.8392, 0.8848, 0.858], ["O", 0.5928, 0.3236, 0.8075], ["Y", 0.5196, 0.6932, 0.7368], ["Y", 0.2066, 0.7861, 0.8273], ["Y", 0.2288, 0.6719, 0.6449], ["O", 0.5726, 0.6369, 0.4345], ["O", 0.6004, 0.0726, 0.8206], ["O", 0.1684, 0.9244, 0.6876], ["O", 0.0951, 0.6751, 0.8597], ["O", 0.3479, 0.2449, 0.5518], ["N", 0.4101, 0.8524, 0.9622], ["Y", 0.2327, 0.3868, 0.5779], ["O", 0.8349, 0.9799, 0.5562], ["O", 0.5969, 0.8944, 0.6032], ["Y", 0.2792, 0.2705, 0.9425], ["O", 0.8471, 0.1075, 0.8173], ["O", 0.9017, 0.1199, 0.6742], ["Y", 0.4279, 0.5806, 0.8254], ["O", 0.3616, 0.6841, 0.6033], ["O", 0.3474, 0.4911, 0.543], ["Y", 0.2403, 0.9832, 0.6315], ["O", 0.5854, 0.1314, 0.8973], ["O", 0.121, 0.6211, 0.7083], ["O", 0.3773, 0.9666, 0.7487], ["O", 0.1302, 0.9248, 0.5307], ["Y", 0.9217, 0.5431, 0.9335], ["O", 0.4752, 0.7707, 0.5432], ["N", 0.3278, 0.6821, 0.7794], ["O", 0.8765, 0.5982, 0.7053], ["N", 0.838, 0.3027, 0.7564], ["O", 0.0945, 0.2484, 0.5652], ["Y", 0.1999, 0.1073, 0.54], ["O", 0.1065, 0.8306, 0.7728]]}, "definitions": "The barrier for holes is the channel's valence edge less the insulator's, and that for electrons is the insulator's conduction edge less the channel's. By our own rule, the glass's valence edge passes over one filled level for every 20 anions, which in oxides usually puts it 0.2 to 0.7 eV under the highest, and with nitrogen can put it further. Its conduction edge passes over up to as many empty levels that are spread over fewer than ten atoms.", "notes_on_the_results": {"caveats": ["Half or more of this design's stacks partly crystallised, so its mean barriers aren't those of a wholly amorphous insulator."]}, "run_times": ["r²SCAN and HSE06 on the channel's crystal in our DFT code (8 atoms): 28 s on 16 vCPUs (AMD EPYC).", "melt, quench and vibrations of the glass with PET-MAD, 6 runs (99 atoms): 997 to 1,136 s each on 4 vCPUs (Intel Xeon).", "r²SCAN relaxation of the glass in our DFT code, 6 runs (99 atoms): 90 to 743 s each on 16 vCPUs (AMD EPYC).", "levels of the glass in our DFT code, once with HSE06 and twice with dielectric-dependent PBE0, 6 runs (99 atoms): 201 to 365 s each on 16 vCPUs (AMD EPYC).", "melt and quench of the insulator on the channel with PET-MAD, 10 runs (239 atoms): 872 to 1,467 s each on 16 vCPUs (AMD EPYC).", "r²SCAN relaxation of the stack in our DFT code, 10 runs (239 atoms): 230 to 453 s each on 16 vCPUs (AMD EPYC)."]}